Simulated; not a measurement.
{"property": "core-level binding energies and their shifts (XPS)", "surface": "Si₀.₅Ge₀.₅(100)-(2×1), with one H on each dimer atom", "species": "What this step leaves on the surface.", "step": "Ligand exchange on a hydrogen-ended face, on Si₀.₅Ge₀.₅(100)-(2×1), with one H on each dimer atom: Zr(NMe₂)₄ binds at Si–H and loses NMe₂ as HNMe₂", "equation": "Si–H* + Zr(NMe₂)₄ → Si–Zr(NMe₂)₃* + HNMe₂", "notation": "A star marks what is bound to the surface. NMe₂ is dimethylamido.", "molecules": ["Zr(NMe₂)₄, tetrakis(dimethylamido)zirconium (TDMAZ)", "HNMe₂, dimethylamine"], "structure_from": "r²SCAN+rVV10 in our DFT code relaxed it, after a search with a learned potential. In that functional the step's energy is -0.26 eV, where a negative one is downhill. That doesn't show that the step occurs, and the product may have lower forms.", "series": ["Core levels after a step on several surfaces: Zr(NMe₂)₄ binds at X–H and loses NMe₂ as HNMe₂, changing the surface", "Core levels after a step on Si₀.₅Ge₀.₅(100)-(2×1), with one H on each dimer atom: M(NMe₂)₄ binds at Si–H and loses NMe₂ as HNMe₂, changing the central atom M", "Core levels after a step on Si₀.₅Ge₀.₅(100)-(2×1), with one H on each dimer atom: ZrL₄ binds at Si–H and loses L as HL, changing the ligand L", "Core levels after a step on Si₀.₅Ge₀.₅(100)-(2×1), with one H on each dimer atom: a precursor of Zr binds at Si–H and loses NMe₂ as HNMe₂, changing the rest of the precursor"], "slab": "The slab was cut from the bulk crystal, with 7 atomic layers and an H-capped back. The lowest 2 layers and their H are held. Here its cell has 28 Si, 28 Ge, 41 H, Zr, 6 C and 3 N in all, on 1.22 nm², which makes 0.82 of the added species per nm². The alloy is one random arrangement, with each layer half Ge and every dimer Si–Ge, whereas Ge gathers at a real face.", "definition": "A binding energy is the energy that takes one electron out of that atom's core shell, with the other electrons relaxed and the nuclei held, as in the main line of an X-ray photoelectron spectrum (XPS). It counts from the clean face's vacuum level, with the substrate's own lines held where they are on the clean face, as spectra are aligned in practice. A measured spectrum counts from the sample's Fermi level, and so lies several eV lower, so it's the distances between the lines here, the substrate's included, that compare with one. A shift is this line less the other, so that a positive one is a higher binding energy. Its initial-state part is the change in the depth of the shell's Kohn–Sham level without a hole, and its final-state part is the rest, which is negative where the hole is better screened. Satellites, multiplets and vibrations are left out.", "method": "Plane-wave PAW DFT in VASP 6.6.1, in r²SCAN, HSE06 and PBEsol, all on that one structure, with a cutoff of 450 eV, real-space projectors, Gaussian smearing of 0.05 eV, a shifted 2×2 mesh, and the Coulomb kernel cut off across the vacuum. The PAW files are Si_GW, Ge_d, H, Zr_sv, C and N_GW. Each energy is the difference of two self-consistent total energies, with and without the hole (ΔSCF). The hole is spherical and has no spin, and the rest of the core is frozen. The runs have no spin. The electron leaves the slab. Our own classical correction turns the thin slab, with a hole in every cell, into a thick solid with one hole. It treats the hole as a charge in a layered dielectric (after Komsa and Pasquarello, Phys. Rev. Lett. 110, 095505, 2013), whose permittivity is the slab's own answer to a field in r²SCAN. With a hole the bands' fillings are held, with few or no empty bands, so VASP's warnings of too few bands and of their order are expected. The energy is minimised until a step gains under 3 meV, or for at most 16 steps (twice, if those still gain over 30), in PBEsol from the ground state's orbitals, and then in each other functional from the last one's. That aims at the state which grows out of the ground state, though where the hole pulls an empty level down, electrons can drift into it. Ge's 3d shell is in the valence, so a hole in its 3p shell stands in for one in 3d. HSE06 took one point of that mesh, plus r²SCAN's change from there to the whole mesh. Charges are Bader's, from critic2, and count the hole's own. They're only a rough guide to a shift, since a hole makes its atom's basin swell, and the border between two atoms of one element moves easily. So a species' gain of Bader electrons overstates what the hole draws from the slab, most of all where its atom is bonded to the surface. A bond here is a distance within about 0.4 Å of the sum of two covalent radii.", "scale": "The calculation gives only differences, so each functional is made to match one measured line of each element, which no shift depends on: Zr 3d5/2 at 178.8 eV from the Fermi level in zirconium (as given by the X-Ray Data Booklet), with HSE06 made to match r²SCAN on ZrCl4 gas instead; N 1s at 405.52 eV in NH3 gas (as given by Jana and Herbert, 2023); C 1s at 290.84 eV in CH4 gas (as given by Wang and Chong, 2025); Si 2p3/2 at 107.1 eV in SiH4 gas (our estimate from the 107.3 eV that Ozaki et al., 2016 give for Si 2p, which we take for the doublet's centre); Ge 3d5/2 at 36.85 eV in GeH4 gas (our estimate from the unresolved doublet's 36.9 eV in Perry and Jolly, 1973, on a later calibration). ", "known_errors": "Our lab check was on bare and ended faces of Si, Ge, diamond and SiC, small organic molecules on Si and Ge, and bare III–V faces. r²SCAN missed 31 measured shifts between two lines of one element in one sample by 0.12 eV on average, or 25% of their mean size (HSE06 by 0.12 eV and PBEsol by 0.14 eV), and by 0.6 at most, and had the right sign in 24 of the 25 of 0.2 eV or more. It missed 6 distances between lines of unlike elements by 0.17 eV on average, or 0.06% (HSE06 by 0.16 eV and PBEsol by 0.24 eV), and by 0.3 at most. In a change of those from one species or surface to another it missed by 0.23 eV, or 25% of the changes' mean size. That met our own marks. It had no case like this one, with such a species on this sort of substrate, so these values' errors may be larger. A transition metal's own line in a compound is less sure: r²SCAN missed 6 measured shifts of Ti, Cr, Fe and Co between gases by 0.45 eV on average, or 18% (HSE06 by 0.30 eV). The scale of Zr is set in a metallic crystal, and carries over to other materials less well. On such scales r²SCAN's binding energies of gases were off from measurements by -0.1 to +0.1 eV for Sn, -1.2 to -0.3 eV for Ti, -1.1 to -0.3 eV for Cr, +0.3 to +0.4 eV for Fe and +0.2 to +0.9 eV for Co (at most 0.3%), and no other element was tested. A distance between such a line and another element's has that error too, and shifts between like compounds should be surer. On the molecules by which we chose the PAW files, r²SCAN's shifts differed on average from those of all-electron PySCF, whose whole core relaxes, by 0.05 eV for Zr (2%; 4 molecules; 0.05 eV in the final-state part alone), 0.04 eV for N (1%; 8 molecules; 0.02 eV in the final-state part alone), 0.05 eV for C (1%; 10 molecules; 0.03 eV in the final-state part alone), 0.18 eV for Si (7%; 6 molecules; 0.11 eV in the final-state part alone) and 0.04 eV for Ge (1%; 5 molecules; 0.10 eV in the final-state part alone). In tests on a few insulators and semiconductors, a line moved by 0.03 eV on average and 0.16 at most with the holes twice as far apart, at the same coverage (21 holes, in PBEsol); by 0.03 eV on average and 0.10 at most with a thicker slab (9 holes, in PBEsol); by 0.01 eV on average and 0.08 at most with a finer k-mesh (15 holes, in PBEsol); by 0.03 eV on average and 0.13 at most with a cutoff of 600 eV and exact projectors (9 holes, in r²SCAN). Between our thin slabs of one compound, the distance of the substrate's own lines from each other varies by up to about 0.4 eV (0.7 in SrTiO₃). No shift of a surface species from a free molecule was checked against measurements, and such a one also has the error of the face's vacuum level. The lines are for this coverage, and include the field of the species in the other cells. In three PBEsol tests outside metals, a quarter of the coverage moved a line by 0.14 to 0.37 eV, or 14 to 27% of the species' change to the vacuum level. A line also depends on its structure: bonds 0.02 Å shorter moved one molecule's Hf 4f by 0.22 eV.", "substrate": {"about": "Its own lines are of a hole on one atom near the clean slab's middle, which is only 4 Å under its outermost atoms, moved by their initial-state shifts to the mean of that element's atoms there.", "binding_energy_eV": {"Si 2p3/2": {"r²SCAN": 103.95, "HSE06": 104.0, "PBEsol": 104.08}, "Ge 3d5/2": {"r²SCAN": 33.63, "HSE06": 33.68, "PBEsol": 33.69}}, "standard_deviation_of_those_atoms'_levels_in_r²SCAN_eV": {"Si": 0.18, "Ge": 0.12}, "electronic_permittivity_in_the_slab's_middle_in_r²SCAN": 12.6, "change_of_the_vacuum_level_from_the_clean_face's_in_r²SCAN_eV": -0.94}, "lines": [{"line": "Zr 3d5/2", "atom": "Zr1", "which_is": "Zr in C6H18N3Zr, bonded to 3 N, and to Si of the surface", "atoms_like_it_with_itself": 1, "bond_lengths_ang": {"N": [2.02, 2.03, 2.03], "surface Si": [2.82]}, "height_over_the_clean_face's_outermost_heavy_atom_ang": 2.8, "binding_energy_eV": {"r²SCAN": 185.05, "HSE06": 184.99, "PBEsol": 184.78}, "shifts": [{"from": "free Zr(NMe2)4's Zr bonded to 4 N", "eV": {"r²SCAN": -0.17, "HSE06": -0.24, "PBEsol": -0.15}, "initial-state_part_in_r²SCAN_eV": 1.29, "final-state_part_in_r²SCAN_eV": -1.46}], "in_r²SCAN": {"bader_charge_without_and_with_the_hole_e": [2.17, 1.95], "species'_gain_of_bader_electrons_with_the_hole": 0.44, "correction_for_the_hole's_images_already_included_eV": 2.97}}, {"line": "N 1s", "atom": "N2", "which_is": "N in C6H18N3Zr, bonded to 2 C and Zr", "atoms_like_it_with_itself": 3, "bond_lengths_ang": {"C": [1.44, 1.45], "Zr": [2.02]}, "height_over_the_clean_face's_outermost_heavy_atom_ang": 3.1, "binding_energy_eV": {"r²SCAN": 402.85, "HSE06": 402.86, "PBEsol": 403.01}, "shifts": [{"from": "free Zr(NMe2)4's N bonded to 2 C and Zr", "eV": {"r²SCAN": 0.01, "HSE06": -0.02, "PBEsol": 0.0}, "initial-state_part_in_r²SCAN_eV": 1.34, "final-state_part_in_r²SCAN_eV": -1.33}], "in_r²SCAN": {"bader_charge_without_and_with_the_hole_e": [-1.3, -1.21], "species'_gain_of_bader_electrons_with_the_hole": 0.21, "range_of_the_like_atoms'_initial-state_shifts_from_this_one_eV": [-0.01, 0.05], "correction_for_the_hole's_images_already_included_eV": 3.03}}, {"line": "C 1s", "atom": "C3", "which_is": "C in C6H18N3Zr, bonded to 3 H and N", "atoms_like_it_with_itself": 6, "bond_lengths_ang": {"H": [1.09, 1.1, 1.1], "N": [1.44]}, "height_over_the_clean_face's_outermost_heavy_atom_ang": 4.6, "binding_energy_eV": {"r²SCAN": 290.89, "HSE06": 290.89, "PBEsol": 290.85}, "shifts": [{"from": "free Zr(NMe2)4's C bonded to 3 H and N (the mean of 8 such atoms, at 290.89 eV in r²SCAN, which lie from 290.81 to 290.98)", "eV": {"r²SCAN": 0.0, "HSE06": -0.03, "PBEsol": -0.02}, "initial-state_part_in_r²SCAN_eV": 1.02, "final-state_part_in_r²SCAN_eV": -1.02}], "in_r²SCAN": {"bader_charge_without_and_with_the_hole_e": [0.41, -0.76], "species'_gain_of_bader_electrons_with_the_hole": 0.16, "range_of_the_like_atoms'_initial-state_shifts_from_this_one_eV": [-0.09, 0.16], "correction_for_the_hole's_images_already_included_eV": 3.29}}, {"line": "Si 2p3/2", "atom": "Si4", "which_is": "surface Si bonded to Si and 2 Ge, and to Zr of the species", "atoms_like_it_with_itself": 1, "bond_lengths_ang": {"Si": [2.38], "Ge": [2.43, 2.48], "species Zr": [2.82]}, "height_over_the_clean_face's_outermost_heavy_atom_ang": 0.1, "binding_energy_eV": {"r²SCAN": 103.53, "HSE06": 103.62, "PBEsol": 103.71}, "shifts": [{"from": "the substrate's own line", "eV": {"r²SCAN": -0.42, "HSE06": -0.38, "PBEsol": -0.37}, "initial-state_part_in_r²SCAN_eV": -0.43, "final-state_part_in_r²SCAN_eV": 0.01}], "in_r²SCAN": {"bader_charge_without_and_with_the_hole_e": [-0.09, -0.97], "correction_for_the_hole's_images_already_included_eV": 2.54}}], "agreement_of_the_functionals": {"shifts_whose_sign_they_agree_on": 2, "shifts_whose_sign_they_disagree_on": 0, "other_shifts_within_0.1_eV_of_zero_in_one_or_more": 2, "their_mean_span": "0.05 eV, or 32% of the shifts' mean size"}, "clean_face's_top_atoms'_binding_energies_in_r²SCAN_eV": ["Si bonded to H and 3 Ge, 0.0 Å deep: 104.17", "Si bonded to H, Si and 2 Ge, 0.1 Å deep: 104.14", "Si bonded to H, 2 Si and Ge, 0.1 Å deep: 104.13", "Si bonded to Si and 3 Ge, 1.3 Å deep: 103.95"], "structure": {"about": "In Å, with z along the outward normal. The atoms with lines are numbered, and the rest of the species and the slab's nearest atoms follow.", "cell_ang": [[11.067, 0.0, 0.0], [0.0, 11.067, 0.0], [0.0, 0.0, 25.0]], "atoms": ["Zr1 0.00 0.00 0.00", "N2 -1.98 0.21 0.32", "C3 0.10 -2.71 1.75", "Si4 0.48 -0.74 -2.68", "C 2.01 2.13 1.41", "N 0.95 1.71 0.53", "C 0.33 2.82 -0.17", "H 2.81 2.65 0.87", "H 1.63 2.82 2.18", "H 2.45 1.27 1.92", "H -0.13 3.54 0.52", "H -0.47 2.47 -0.84", "H 1.05 3.36 -0.80", "C 2.14 -1.57 1.13", "N 0.69 -1.59 1.05", "H 2.55 -0.76 0.52", "H 2.58 -2.50 0.76", "H 2.48 -1.42 2.17", "H -0.98 -2.68 1.68", "H 0.45 -3.66 1.34", "H 0.38 -2.70 2.82", "C -2.63 -1.02 -0.08", "C -2.89 1.17 0.91", "H -1.89 -1.73 -0.47", "H -3.15 -1.52 0.75", "H -3.35 -0.86 -0.90", "H -2.37 2.10 1.14", "H -3.72 1.40 0.23", "H -3.33 0.77 1.84", "H -2.76 -3.50 -1.42", "H 2.67 -2.96 -1.42", "H 2.88 2.23 -1.43", "H -2.86 -8.38 -1.43", "Si 1.41 0.92 -4.11", "H -0.25 -5.80 -1.49", "Ge -1.28 -1.77 -3.99", "Ge 2.19 -2.52 -2.82", "H 5.28 -0.22 -1.45", "Ge -2.30 -3.71 -2.88", "Ge 3.25 1.89 -2.89", "Si -0.56 -5.42 -2.90", "Ge -3.28 -8.06 -2.88", "Si 4.97 0.16 -2.86"]}, "run_times": ["the ground state of a slab in VASP, in PBEsol and then r²SCAN, with its answer to a field (107 atoms): 1,009 s on 16 vCPUs (AMD EPYC).", "the ground state of a slab in VASP, in PBEsol and then r²SCAN and then HSE06 (107 atoms): 1,504 s on 16 vCPUs (Intel Xeon).", "a core hole of a slab in VASP, in PBEsol and then r²SCAN, 4 runs (107 atoms): 377 to 707 s each on 16 vCPUs (AMD EPYC, Intel Xeon).", "a core hole of a slab in VASP, in PBEsol and then r²SCAN and then HSE06, 4 runs (107 atoms): 836 to 1,204 s each on 16 vCPUs (AMD EPYC, Intel Xeon)."]}